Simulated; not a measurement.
{"series": "a proton's hop in amorphous In₃GaZn₂O₈, towards the channel's middle, in a stack of amorphous Al₂O₃ on amorphous In₃GaZn₂O₈, by its depth at interface 2, amorphous In₃GaZn₂O₈ over amorphous Al₂O₃", "what_changes": "its depth, and with it the local bonds and strain, which differ from site to site", "about": "These values are gathered from the members' own records, and the series may have further members that aren't given here. A pair of members is compared in the methods that have both. The methods disagree on it if two put it in opposite orders, each by more than any stated margin, and it's otherwise too close to tell if one is within that margin. Signs are counted likewise. A percentage is null where the mean size is within the margin. Agreement between methods doesn't show that they're right.", "quantities": [{"quantity": "the barrier from the start, in eV", "methods_and_checks": ["Plane-wave PAW DFT, with waves that fade out about a cutoff of 510 eV and end at 561, the one k-point (¼, ¼, ¼) and 0.01 eV of Gaussian smearing. A learned potential proposed each route, and r²SCAN and HSE06 each relaxed its ends and its elastic band, unless a member's note says otherwise. The other hybrids are single points on HSE06's path, and the other functionals on r²SCAN's. Each member has its own lowest route, so the partner atoms can differ, as well as what the series changes. A route has a start and an end. Each is this route's own local minimum, with the reactants or the products side by side, and their lowest form can lie well under it. Against 10 measured activation energies of H₂'s reaction with dangling bonds and of the H's loss, with zero-point terms, HSE06 was 0.35 eV off on average (16% of their size). That missed our marks, but beat predicting no change between like cases. The others' mean misses were: HISS 0.36 eV (17%), r²SCAN 0.39 eV (18%). At the Si and Ge of a channel, its barriers counted from H₂ in the gas were on average 0.33 eV too low (21%), and its energies to free an H atom 0.48 eV too high (18%). Some of the measured barriers count from H₂ dissolved in the oxide, which could move that first error by 0.1 eV (6%) either way. Those are all in Si, SiGe, SiC or SiO₂, and no other material's, passivant's or step's energy was checked."], "members": [{"member": "at a depth of 0.6 Å (O135, which was bonded to one Al, one Ga and one In)", "note": "The two paths differ in whether Ga5–O96 changes, so some of the functionals' spread may come from that.", "HSE06": 0.26, "HISS": 0.34, "r²SCAN": 0.21}, {"member": "at a depth of 1.4 Å (O257, which was bonded to two In, one Ga and one Zn)", "note": "In HSE06 the program warned that an end may lie above its minimum, which would make the barrier from it too low. In HSE06 an atom over 5 Å away moves by over 0.4 Å between the ends, so the energies may include a change in the stack itself. The two paths differ in whether In27–O252, Al170–O222, In26–O76, In28–O94, O97–Al187 and Al165–O222 change, so some of the functionals' spread may come from that.", "HSE06": 0.11, "HISS": 0.13, "r²SCAN": 0.29}, {"member": "at a depth of 2.8 Å (O121, which was bonded to one Ga, one In and one Zn)", "note": "The two paths differ in whether O97–Al187 and Al165–O222 change, so some of the functionals' spread may come from that.", "HSE06": 0.12, "HISS": 0.19, "r²SCAN": 0.09}, {"member": "at a depth of 4.2 Å (O231, which was bonded to three In)", "note": "In r²SCAN another route's end, with the products placed otherwise, lies 0.28 eV under this one's, so the barrier from there is that much higher. The two paths differ in whether O97–Al187 and Al165–O222 change, so some of the functionals' spread may come from that.", "HSE06": 0.21, "HISS": 0.31, "r²SCAN": 0.21}, {"member": "at a depth of 6.7 Å (O75, which was bonded to four In)", "HSE06": 0.18, "HISS": 0.23, "r²SCAN": 0.16}], "agreement": {"margin": 0.05, "all methods": {"on_each_member's_sign": {"agree": 5, "disagree": 0}, "on_each_pair's_order": {"agree": 2, "disagree": 4, "too_close_to_tell": 4}}, "HISS against HSE06": {"on_each_member's_sign": {"agree": 5, "disagree": 0}, "on_each_pair's_order": {"agree": 6, "disagree": 0, "too_close_to_tell": 4}, "mean_difference": 0.064, "mean_absolute_difference_as_percent_of_the_mean_size": 36.4, "mean_absolute_difference_in_changes_between_members_as_percent_of_their_mean_size": 48.7}, "r²SCAN against HSE06": {"on_each_member's_sign": {"agree": 5, "disagree": 0}, "on_each_pair's_order": {"agree": 3, "disagree": 3, "too_close_to_tell": 4}, "mean_difference": 0.016, "mean_absolute_difference_as_percent_of_the_mean_size": 31.8, "mean_absolute_difference_in_changes_between_members_as_percent_of_their_mean_size": 125.6}}}, {"quantity": "the reverse barrier, in eV", "methods_and_checks": ["Plane-wave PAW DFT, with waves that fade out about a cutoff of 510 eV and end at 561, the one k-point (¼, ¼, ¼) and 0.01 eV of Gaussian smearing. A learned potential proposed each route, and r²SCAN and HSE06 each relaxed its ends and its elastic band, unless a member's note says otherwise. The other hybrids are single points on HSE06's path, and the other functionals on r²SCAN's. Each member has its own lowest route, so the partner atoms can differ, as well as what the series changes. A route has a start and an end. Each is this route's own local minimum, with the reactants or the products side by side, and their lowest form can lie well under it. Against 10 measured activation energies of H₂'s reaction with dangling bonds and of the H's loss, with zero-point terms, HSE06 was 0.35 eV off on average (16% of their size). That missed our marks, but beat predicting no change between like cases. The others' mean misses were: HISS 0.36 eV (17%), r²SCAN 0.39 eV (18%). At the Si and Ge of a channel, its barriers counted from H₂ in the gas were on average 0.33 eV too low (21%), and its energies to free an H atom 0.48 eV too high (18%). Some of the measured barriers count from H₂ dissolved in the oxide, which could move that first error by 0.1 eV (6%) either way. Those are all in Si, SiGe, SiC or SiO₂, and no other material's, passivant's or step's energy was checked."], "members": [{"member": "at a depth of 0.6 Å (O135, which was bonded to one Al, one Ga and one In)", "note": "The two paths differ in whether Ga5–O96 changes, so some of the functionals' spread may come from that.", "HSE06": 0.7, "HISS": 0.73, "r²SCAN": 0.57}, {"member": "at a depth of 1.4 Å (O257, which was bonded to two In, one Ga and one Zn)", "note": "In HSE06 the program warned that an end may lie above its minimum, which would make the barrier from it too low. In HSE06 an atom over 5 Å away moves by over 0.4 Å between the ends, so the energies may include a change in the stack itself. The two paths differ in whether In27–O252, Al170–O222, In26–O76, In28–O94, O97–Al187 and Al165–O222 change, so some of the functionals' spread may come from that.", "HSE06": 0.76, "HISS": 0.82, "r²SCAN": 0.85}, {"member": "at a depth of 2.8 Å (O121, which was bonded to one Ga, one In and one Zn)", "note": "The two paths differ in whether O97–Al187 and Al165–O222 change, so some of the functionals' spread may come from that.", "HSE06": 0.19, "HISS": 0.21, "r²SCAN": 0.17}, {"member": "at a depth of 4.2 Å (O231, which was bonded to three In)", "note": "In r²SCAN another route's end, with the products placed otherwise, lies 0.28 eV under this one's, so the barrier from there is that much higher. The two paths differ in whether O97–Al187 and Al165–O222 change, so some of the functionals' spread may come from that.", "HSE06": 0.48, "HISS": 0.56, "r²SCAN": 0.43}, {"member": "at a depth of 6.7 Å (O75, which was bonded to four In)", "HSE06": 0.23, "HISS": 0.31, "r²SCAN": 0.2}], "agreement": {"margin": 0.05, "all methods": {"on_each_member's_sign": {"agree": 5, "disagree": 0}, "on_each_pair's_order": {"agree": 9, "disagree": 0, "too_close_to_tell": 1}}, "HISS against HSE06": {"on_each_member's_sign": {"agree": 5, "disagree": 0}, "on_each_pair's_order": {"agree": 9, "disagree": 0, "too_close_to_tell": 1}, "mean_difference": 0.054, "mean_absolute_difference_as_percent_of_the_mean_size": 11.4, "mean_absolute_difference_in_changes_between_members_as_percent_of_their_mean_size": 10.6}, "r²SCAN against HSE06": {"on_each_member's_sign": {"agree": 5, "disagree": 0}, "on_each_pair's_order": {"agree": 9, "disagree": 0, "too_close_to_tell": 1}, "mean_difference": -0.028, "mean_absolute_difference_as_percent_of_the_mean_size": 13.6, "mean_absolute_difference_in_changes_between_members_as_percent_of_their_mean_size": 29.2}}}, {"quantity": "the reaction energy, in eV", "methods_and_checks": ["Plane-wave PAW DFT, with waves that fade out about a cutoff of 510 eV and end at 561, the one k-point (¼, ¼, ¼) and 0.01 eV of Gaussian smearing. A learned potential proposed each route, and r²SCAN and HSE06 each relaxed its ends and its elastic band, unless a member's note says otherwise. The other hybrids are single points on HSE06's path, and the other functionals on r²SCAN's. Each member has its own lowest route, so the partner atoms can differ, as well as what the series changes. A route has a start and an end. Each is this route's own local minimum, with the reactants or the products side by side, and their lowest form can lie well under it. Against 10 measured activation energies of H₂'s reaction with dangling bonds and of the H's loss, with zero-point terms, HSE06 was 0.35 eV off on average (16% of their size). That missed our marks, but beat predicting no change between like cases. The others' mean misses were: HISS 0.36 eV (17%), r²SCAN 0.39 eV (18%). At the Si and Ge of a channel, its barriers counted from H₂ in the gas were on average 0.33 eV too low (21%), and its energies to free an H atom 0.48 eV too high (18%). Some of the measured barriers count from H₂ dissolved in the oxide, which could move that first error by 0.1 eV (6%) either way. Those are all in Si, SiGe, SiC or SiO₂, and no other material's, passivant's or step's energy was checked."], "members": [{"member": "at a depth of 0.6 Å (O135, which was bonded to one Al, one Ga and one In)", "note": "The two paths differ in whether Ga5–O96 changes, so some of the functionals' spread may come from that.", "HSE06": -0.43, "HISS": -0.4, "r²SCAN": -0.35}, {"member": "at a depth of 1.4 Å (O257, which was bonded to two In, one Ga and one Zn)", "note": "In HSE06 the program warned that an end may lie above its minimum, which would make the barrier from it too low. In HSE06 an atom over 5 Å away moves by over 0.4 Å between the ends, so the energies may include a change in the stack itself. The two paths differ in whether In27–O252, Al170–O222, In26–O76, In28–O94, O97–Al187 and Al165–O222 change, so some of the functionals' spread may come from that.", "HSE06": -0.65, "HISS": -0.69, "r²SCAN": -0.56}, {"member": "at a depth of 2.8 Å (O121, which was bonded to one Ga, one In and one Zn)", "note": "The two paths differ in whether O97–Al187 and Al165–O222 change, so some of the functionals' spread may come from that.", "HSE06": -0.06, "HISS": -0.02, "r²SCAN": -0.09}, {"member": "at a depth of 4.2 Å (O231, which was bonded to three In)", "note": "In r²SCAN another route's end, with the products placed otherwise, lies 0.28 eV under this one's, so the barrier from there is that much higher. The two paths differ in whether O97–Al187 and Al165–O222 change, so some of the functionals' spread may come from that.", "HSE06": -0.27, "HISS": -0.25, "r²SCAN": -0.22}, {"member": "at a depth of 6.7 Å (O75, which was bonded to four In)", "HSE06": -0.05, "HISS": -0.09, "r²SCAN": -0.04}], "agreement": {"margin": 0.05, "all methods": {"on_each_member's_sign": {"agree": 3, "disagree": 0, "too_close_to_tell": 2}, "on_each_pair's_order": {"agree": 9, "disagree": 0, "too_close_to_tell": 1}}, "HISS against HSE06": {"on_each_member's_sign": {"agree": 3, "disagree": 0, "too_close_to_tell": 2}, "on_each_pair's_order": {"agree": 9, "disagree": 0, "too_close_to_tell": 1}, "mean_difference": 0.002, "mean_absolute_difference_as_percent_of_the_mean_size": 11.6, "mean_absolute_difference_in_changes_between_members_as_percent_of_their_mean_size": 14.6}, "r²SCAN against HSE06": {"on_each_member's_sign": {"agree": 4, "disagree": 0, "too_close_to_tell": 1}, "on_each_pair's_order": {"agree": 9, "disagree": 0, "too_close_to_tell": 1}, "mean_difference": 0.04, "mean_absolute_difference_as_percent_of_the_mean_size": 17.8, "mean_absolute_difference_in_changes_between_members_as_percent_of_their_mean_size": 19.7}}}]}